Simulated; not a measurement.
{"formula": "SmNiZn", "space_group": "P-62m", "property": "relaxed structure and formation energy", "method": {"name": "r²SCAN", "program": "our DFT code", "known_error": "On compounds of trivalent lanthanides with 4f in the core in our tests, it missed measured volumes by 1.5% and five formation enthalpies by 0.1 eV per atom on average. Its competing phases and elements may have used any of our builds. Put on one zero, their energies agreed within 0.13 meV per atom in nine of ten, but about one magnetic run in fifty ended in another state."}, "notes": ["A learned potential took the relaxation's first steps, and DFT finished it. No distortion of lower symmetry was looked for, except any that an order of spins or orbitals brings, so the crystal may be unstable against one.", "The hull is built from a list of measured and predicted phases of these elements, in the same method. Most of those were relaxed by a learned potential and then loosely by DFT, which in a few left the potential's cell as it was.", "The states at the Fermi level are averaged over about 0.1 eV.", "A label such as Ni1 counts that element's sites, in the structure's order.", "Our list of phases has no other structure of this formula, so none was compared.", "Sm is calculated as trivalent, with its 4f electrons held in the core, so their moment and levels are left out. Its PAW file is pslibrary's, regenerated with an added f projector that was set by agreement with VASP."], "values": {"formation_energy_eV_per_atom": -0.397, "energy_above_hull_meV_per_atom": 1, "band_gap_eV": 0.0, "states_at_fermi_level_per_eV_per_atom": 0.67, "unenhanced_sommerfeld_coefficient_mJ_per_K2_per_mol_of_atoms": 1.57, "density_g_per_cm3": 8.33, "volume_Å3_per_atom": 18.24, "magnetic_order_without_4f_moments": "none", "dimensions_of_bonding": 3, "is_polar": false, "nearest_neighbours_Å": {"Ni–Zn": 2.52, "Sm–Ni": 2.85}, "neighbours": {"Sm": "5 Ni (4 at 2.85 and 1 at 2.93 Å), 6 Zn (2 at 3.13 and 4 at 3.17 Å) and 6 Sm (4 at 3.69 and 2 at 3.79 Å)", "Ni1": "6 Zn at 2.52 Å and 3 Sm at 2.93 Å", "Ni2": "3 Zn at 2.78 Å and 6 Sm at 2.85 Å", "Zn": "4 Ni (2 at 2.52 and 2 at 2.78 Å), 2 Zn at 2.87 Å and 6 Sm (2 at 3.13 and 4 at 3.17 Å)"}, "shortest_distances_of_other_pairs_Å": {"Ni–Ni": 3.79}, "lowest_mixture_of_other_formulas": [{"formula": "Sm2Ni2Zn", "space_group": "Immm", "share_of_atoms": 0.556, "formation_energy_eV_per_atom": -0.387, "structure_is_by_analogy": true}, {"formula": "SmNiZn2", "space_group": "Cmcm", "share_of_atoms": 0.444, "formation_energy_eV_per_atom": -0.413, "structure_is_from": "OQMD"}], "energy_above_that_mixture_meV_per_atom": 1}, "structure": {"cell": {"a": 7.077, "c": 3.785}, "sites": [["Sm", "3f", 0.4134, 0, 0], ["Ni", "1a", 0, 0, 0], ["Ni", "2d", "1/3", "2/3", 0.5], ["Zn", "3g", 0.7655, 0, 0.5]], "relaxed_in": "r²SCAN", "before_relaxation": {"source": "a calculated one from the Materials Project", "space_group": "P-62m", "cell": {"a": 7.064, "c": 3.799}, "sites": [["Sm", "3f", 0.4114, 0, 0], ["Ni", "1a", 0, 0, 0], ["Ni", "2d", "1/3", "2/3", 0.5], ["Zn", "3g", 0.7647, 0, 0.5]]}}, "notes_on_the_results": {"notes": ["The formation energy is relative to rhombohedral Sm (with weak antiferromagnetic 5d moments in r²SCAN; another order or stacking of that metal may lie slightly lower), ferromagnetic fcc Ni and hcp Zn.", "The relaxed crystal is itself among the listed phases, one from the Materials Project, and the Materials Project or the COD lists a sample in its space group.", "Formation energies here have false steps from one lanthanide to the next. The energy above the hull mostly cancels these steps. These calculations overstate the lanthanides' contraction.", "No lower state came from starting with parallel or opposed spins.", "In r²SCAN the crystal came out without moments, but a metal with much Sm can have a lower state with weak 5d moments, as the element has. Its formation energy, and any height above the hull, would then be slightly too high."]}, "run_times": {"relaxation_and_ground_state": ["The learned potential PET-OMat, first guess at the structure, which DFT may not use (9 atoms): 6 s on 4 vCPUs (Intel Xeon).", "Our DFT code, r²SCAN single point, 10 runs: from 6 s (9 atoms, 225 k-points, light settings) to 21 s (18 atoms, 5×5×5 k-mesh, spin-polarised, light settings) on 4 vCPUs, summing to 1.8 min.", "Our DFT code, r²SCAN single point, 2 runs (18 atoms, spin-polarised, light settings): 15 s (162 k-points) and 36 s (180 k-points) on 16 vCPUs.", "Our DFT code, r²SCAN relaxation (9 atoms, 270 k-points, 6 steps): 16 s on 4 vCPUs (AMD EPYC).", "Our DFT code, r²SCAN single point with band energies (9 atoms, 396 k-points, bands at 144 k-points): 15 s on 16 vCPUs (Intel Xeon).", "Together these used 26 vCPU-minutes."]}}